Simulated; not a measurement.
{"formula": "FeCo", "space_group": "Pm-3m", "property": "a calculation that gave no result", "of": {"calculation": "a search for hops in a learned potential", "settings": {"ion": "Co", "by": "vacancy"}}, "method": {"name": "a search for hops in a learned potential, for the crystal as relaxed in r²SCAN", "program": "UPET 0.3.1, and the DFT code"}, "notes": ["The remaining notes are on the crystal's structure and ground state.", "r²SCAN can give a metal moments that are too large, or that the real one lacks, and can choose the wrong order."], "structure": {"cell": {"a": 2.838}, "sites": [["Fe", "1a", 0, 0, 0], ["Co", "1b", 0.5, 0.5, 0.5]], "relaxed_in": "r²SCAN", "starting_structure": "a measured one from the Crystallography Open Database"}, "ground_state": {"method": "r²SCAN", "program": "dft", "energy_above_hull_meV_per_atom": 0, "magnetic_order": "ferromagnetic"}, "notes_on_the_results": {"notes": ["No barrier is given for Co by vacancies, since the lowest path that was found between Co's own sites needs a hop of 2.84 Å, while Fe's lie 2.46 Å from them, so that a cycle of jumps through those, which isn't tried, may be lower. So DFT had no sound path to calculate. The search ran in the learned potential PET-OMat, in a supercell of 54 atoms that repeats every 8.5 Å, with the crystal's lattice held. The vacancy and its saddles were then relaxed again in a cell of 216 atoms (14.8 Å), whose energies are given. Energies are counted from the vacancy's lowest form. The lowest hop is one of 2.84 Å along ⟨100⟩, with its saddle at 2.91 eV. Of 2 candidate hops, 1 was followed to a saddle. As the potential relaxes them, without DFT, the hops that it followed to a saddle cross the crystal in all three directions at 2.91 eV, which fails a check and may be far off. That figure doesn't count as a value. Every barrier, place, length and energy here, but the perfect crystal's, comes from structures that the learned potential relaxed and DFT didn't. Within one search, any second potential only recalculates the energies, with no atom moved, and its figures aren't given here."]}, "run_times": {"this_calculation": ["The learned potential PET-OMat, relaxations and nudged elastic bands for a vacancy's hops (53 atoms, at least 1 path, minima and saddles relaxed again with 215 atoms): 57 s on 16 vCPUs (AMD EPYC)."]}}